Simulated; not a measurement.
{"formula": "Ni2RhCu", "space_group": "Cm", "property": "relaxed structure and formation energy", "method": {"name": "r²SCAN", "program": "dft", "known_error": "On magnetic metals in our tests, it missed measured formation enthalpies by 0.08 eV per atom and volumes by 2% on average. Its competing phases and elements may have used any of our builds. Put on one zero, their energies agreed within 0.13 meV per atom in nine of ten, but about one magnetic run in fifty ended in another state."}, "notes": ["A learned potential took the relaxation's first steps, and DFT finished it. No distortion of lower symmetry was looked for, except any that an order of spins or orbitals brings, so the crystal may be unstable against one.", "The hull is built from a list of measured and predicted phases of these elements, in the same method. Most of those were relaxed by a learned potential and then loosely by DFT, which in a few left the potential's cell as it was.", "In our tests the cohesive energies of 22 transition metals missed by 0.4 eV per atom on average, and a compound carries its elements' errors in proportion.", "The states at the Fermi level are averaged over about 0.1 eV.", "A label such as Ni1 counts that element's sites, in the structure's order.", "The formation energy is relative to ferromagnetic fcc Ni, fcc Rh and fcc Cu.", "Our list of phases has no other structure of this formula, so none was compared.", "r²SCAN can give a metal moments that are too large, or that the real one lacks, and can choose the wrong order."], "values": {"formation_energy_eV_per_atom": 0.043, "energy_above_hull_meV_per_atom": 44, "cohesive_energy_eV_per_atom": 4.62, "band_gap_eV": 0.0, "states_at_fermi_level_per_eV_per_atom": 0.75, "unenhanced_sommerfeld_coefficient_mJ_per_K2_per_mol_of_atoms": 1.76, "density_g_per_cm3": 10.06, "volume_Å3_per_atom": 11.72, "magnetic_order": "ferromagnetic", "kind_of_order_is_decided_in_this_method": true, "net_moment_μB_per_formula_unit": 2.08, "dimensions_of_bonding": 3, "is_polar": true, "nearest_neighbours_Å": {"Ni–Cu": 2.5, "Ni–Ni": 2.51, "Ni–Rh": 2.52}, "neighbours": {"Ni1": "5 Ni (2 at 2.51, 2 at 2.58 and 1 at 2.59 Å), 3 Cu (1 at 2.51 and 2 at 2.52 Å) and 4 Rh (2 at 2.54 and 2 at 2.56 Å) [cuboctahedron]", "Ni2": "4 Cu (2 at 2.50 and 2 at 2.59 Å), 5 Ni (2 at 2.51, 2 at 2.58 and 1 at 2.59 Å) and 3 Rh (2 at 2.52 and 1 at 2.54 Å) [cuboctahedron]", "Rh": "7 Ni (2 at 2.52, 3 at 2.54 and 2 at 2.56 Å), 3 Cu (1 at 2.56 and 2 at 2.59 Å) and 2 Rh at 2.58 Å [cuboctahedron]", "Cu": "7 Ni at 2.50 to 2.59 Å, 3 Rh (1 at 2.56 and 2 at 2.59 Å) and 2 Cu at 2.58 Å [cuboctahedron]"}, "lowest_mixture_of_other_formulas": [{"formula": "Ni4Rh", "space_group": "I4/m", "share_of_atoms": 0.625, "formation_energy_eV_per_atom": -0.002, "structure_is_from": "Alexandria"}, {"formula": "Cu", "share_of_atoms": 0.25}, {"formula": "Rh", "share_of_atoms": 0.125}], "energy_above_that_mixture_meV_per_atom": 44}, "structure": {"cell": {"a": 8.416, "b": 2.579, "c": 4.396, "beta": 100.78}, "sites": [["Ni", "2a", 0, 0, 0], ["Ni", "2a", 0.2542, 0, 0.7484], ["Rh", "2a", 0.5048, 0, 0.5046], ["Cu", "2a", 0.7496, 0, 0.2347]], "relaxed_in": "r²SCAN", "before_relaxation": {"source": "a calculated one from the Alexandria database", "space_group": "Cm", "cell": {"a": 8.529, "b": 2.619, "c": 4.428, "beta": 100.97}, "sites": [["Ni", "2a", 0, 0, 0], ["Ni", "2a", 0.2544, 0, 0.7449], ["Rh", "2a", 0.5051, 0, 0.5054], ["Cu", "2a", 0.7497, 0, 0.2331]]}}, "run_times": {"relaxation_and_ground_state": ["The learned potential PET-OMat, first guess at the structure, which DFT may not use (4 atoms): 8 s on 4 vCPUs (Intel Xeon).", "r²SCAN single point, 19 runs: from 17 s (4 atoms, 216 k-points, spin-polarised) to 96 s (8 atoms, 378 k-points, spin-polarised, light settings) on 4 vCPUs (Intel Xeon), summing to 16 min.", "r²SCAN single point, 9 runs (8 atoms, spin-polarised): from 19 s (378 k-points, light settings) to 41 s (384 k-points, light settings) on 16 vCPUs (Intel Xeon), summing to 4.1 min.", "r²SCAN relaxation, 3 runs (spin-polarised, 5 steps): from 18 s (4 atoms, 900 k-points) to 76 s (4 atoms, 5,184 k-points) on 16 vCPUs (Intel Xeon), summing to 2.2 min.", "r²SCAN single point with band energies, 2 runs (4 atoms, 5,184 k-points, spin-polarised): 63 s (bands at 596 k-points) and 82 s (bands at 595 k-points) on 16 vCPUs (Intel Xeon).", "Together these used 3.4 vCPU-hours."]}}